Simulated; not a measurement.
{"property": "how strain changes a hop's barrier", "host": "zinc-blende CdTe", "formula": "CdTe", "defect": "an interstitial As", "symbol": "As_i", "method": "Plane-wave PAW DFT, in a supercell of 256 sites with one k-point away from Γ, Gaussian smearing of 0.01 eV and no symmetry, at 0 K and without vibrations, dispersion or spin–orbit coupling. The starts are the lowest form and the highest saddle of the lowest path for long-range travel that a search with elastic bands had found in r²SCAN, without strain and with an older build. r²SCAN relaxed the atoms to 0.005 eV/Å without strain, and to 0.01 at each strain of the series. The saddle, to twice those forces, came from a minimum-mode search that tested its curvature and order once but not its ends, and was mostly followed by relaxations across that mode and our own Newton steps along it. HSE06, PBEsol and DD-r²SCAN each moved the atoms again, without strain. Each method has its own lattice and elastic constants, and its cutoff's middle is 450 eV in r²SCAN, 390 eV in HSE06, 390 eV in PBEsol and 450 eV in DD-r²SCAN. DD-r²SCAN is a dielectric-dependent global hybrid on r²SCAN, whose 13.3% of exact exchange is the inverse of r²SCAN's optical permittivity. Each relaxed cell was searched for lower electronic states. A strained one starts from the unstrained structure and magnetic order, so another form may come lower under strain. Dipoles come from the stress less the perfect supercell's, averaged over the defect's own symmetry. Charged formation energies have Kumagai and Oba's correction, with r²SCAN's static permittivity and its slope in the strain. Their dipoles take the band edge's own slope, in place of the program's estimated offset. A barrier is a plain difference of energies.", "known_error": "This kind missed its check against measurements. The main methods missed five measured migration volumes, all small, by 93% of their mean size on average. Only one was in a host with a gap, germanium, where r²SCAN has the right sign but over twice the size. No saddle's anisotropy was checked. A migration volume can depend on the supercell's size, mostly in oxides and Ge. In r²SCAN a larger supercell changed 13 of 77 migration volumes by over 10% and 0.5 Å³, with a median of 19% among those. Ten of them were among the 32 in oxides, and two among the five in Ge.", "definitions": "Strain and stress are positive in tension. The conventional cell's a lies along x and its b in the plane of x and y, and tensors are listed as xx, yy, zz, yz, xz and xy. The elastic dipole is minus the formation energy's slope in the strain, with the atoms' chemical potentials fixed. The relaxation volume is that energy's slope in the pressure, where 1 Å³ is 6.24 meV/GPa. It's the crystal's change of volume at a fixed number of sites. An atom's listed neighbours are only its nearest, and may leave out bonds that are over about a tenth longer. A charged defect's values depend on where its electrons go, and have the Fermi level tied to the valence band's top unless they name the conduction band. Where a strain splits either edge, dipoles and slopes take its mean. The barrier is the saddle's energy over the lowest form's, which needn't lie beside it, and leaves out the defect's formation. The migration dipole is the saddle's less the mean over the lowest form's orientations, and a positive migration volume means that pressure raises the barrier. Under biaxial strain the crystal is a film on the named plane with a free face, and under uniaxial stress a bar along the named direction with free sides, both by linear elasticity. Slopes are for the printed orientation under each equivalent plane or direction. The series takes at each sign the one that lowers the energy most, as if the defect could turn, and does so for the form and the saddle separately, so it gives the easiest copy of this hop, which needn't be enough for long-range travel. The barrier's slopes hold only while a strain splits the lowest form's orientations by less than kT.", "notes": ["This charge needn't be the stable one at a given Fermi level.", "In HSE06 the program doubted the state or energy of the saddle (replaced_spins).", "PBEsol has no value for the saddle, since an atom moved 0.47 Å from r²SCAN's structure.", "In r²SCAN the search for lower electronic states lowered the saddle by 0.04 eV, and the values are for that lower state.", "At a volume change of -1.5% in r²SCAN, the saddle may have changed its form, as an atom moved 0.18 Å, its spin moved and its energy is 92 meV lower than the stresses account for.", "At a volume change of -1.5% in r²SCAN, the search took the saddle to another electronic state, 0.07 eV lower.", "At a volume change of +1.5% in r²SCAN, the saddle may have changed its form, as an atom moved 0.20 Å, its spin moved and its energy is 94 meV lower than the stresses account for.", "At a volume change of +1.5% in r²SCAN, the search took the saddle to another electronic state, 0.07 eV lower.", "At a biaxial strain of -2% in r²SCAN, the saddle may have changed its form, as an atom moved 0.30 Å and its spin moved.", "At a biaxial strain of -1% in r²SCAN, the saddle may have changed its form, as an atom moved 0.20 Å, its spin moved and its energy is 91 meV lower than the stresses account for.", "At a biaxial strain of -1% in r²SCAN, the search took the saddle to another electronic state, 0.06 eV lower.", "At a biaxial strain of +1% in r²SCAN, the saddle may have changed its form, as an atom moved 0.22 Å, its spin moved and its energy is 91 meV lower than the stresses account for.", "At a biaxial strain of +1% in r²SCAN, the search took the saddle to another electronic state, 0.06 eV lower.", "At a biaxial strain of +2% in r²SCAN, the saddle may have changed its form, as an atom moved 0.25 Å and its spin moved.", "At a uniaxial strain of -1% in r²SCAN, the saddle may have changed its form, as an atom moved 0.20 Å, its spin moved and its energy is 95 meV lower than the stresses account for.", "At a uniaxial strain of -1% in r²SCAN, the search took the saddle to another electronic state, 0.07 eV lower.", "At a uniaxial strain of +1% in r²SCAN, the saddle may have changed its form, as an atom moved 0.22 Å, its spin moved and its energy is 92 meV lower than the stresses account for.", "At a uniaxial strain of +1% in r²SCAN, the search took the saddle to another electronic state, 0.07 eV lower."], "host_crystal": {"space_group": "F-43m", "a_b_c_Å": {"r²SCAN": [6.557, 6.557, 6.557], "HSE06": [6.564, 6.564, 6.564], "PBEsol": [6.489, 6.489, 6.489], "DD-r²SCAN": [6.542, 6.542, 6.542]}, "volume_per_atom_Å3": {"r²SCAN": 35.25, "HSE06": 35.35, "PBEsol": 34.16, "DD-r²SCAN": 34.99}, "bulk_modulus_GPa": {"r²SCAN": 40, "HSE06": 40, "PBEsol": 41, "DD-r²SCAN": 42}, "elastic_constants_in_r²SCAN_GPa": {"C11": 52, "C12": 35, "C44": 20}, "band_gap_eV": {"r²SCAN": 1.17, "HSE06": 1.5, "PBEsol": 0.65, "DD-r²SCAN": 1.83}, "gap_under_pressure_meV_per_GPa": {"r²SCAN": 79.7, "HSE06": 86.0, "PBEsol": 70.5, "DD-r²SCAN": 83.7}}, "lowest_form": {"charge": 1, "net_spin_μB": 0, "structure_in_r²SCAN": {"point_group_within_0.04_Å": "m", "in_words": "One As lies between the sites, with 1 Cd at 2.57 Å and 2 Te at 2.67 Å. One Cd has 1 As at 2.57 Å and 2 Te at 2.71 to 2.79 Å, and lies 1.12 Å from a site of Cd, which in the perfect crystal has 4 neighbours at a mean 2.84 Å. The host's other largest moves are Te by 0.62 Å, Te by 0.35 Å, Te by 0.34 Å and Te by 0.34 Å.", "nearest_atoms_Å": ["Cd 1.18 -0.36 0.35", "As -1.18 0.36 -0.35", "Te -1.91 -2.06 -1.22", "Te -1.91 1.22 2.06", "Te 1.99 -2.18 2.18", "Te 2.24 1.47 -1.47"]}, "Bader_charges_and_volumes_in_r²SCAN": "As -0.13 e and 28.4 Å³; Cd +0.55 e and 27.8 Å³; the perfect host's Cd +0.62 e and 24.9 Å³; the perfect host's Te -0.62 e and 45.6 Å³", "elastic_dipole_eV": {"r²SCAN": [12.0, 6.4, 6.4, -1.6, -0.2, 0.2], "HSE06": [12.2, 6.4, 6.4, -1.7, -0.2, 0.2], "PBEsol": [11.6, 6.2, 6.2, -1.3, -0.1, 0.1], "DD-r²SCAN": [12.4, 6.6, 6.6, -1.8, -0.3, 0.3]}, "relaxation_volume_Å3": {"r²SCAN": 33.0, "HSE06": 33.8, "PBEsol": 30.9, "DD-r²SCAN": 32.7}, "relaxation_volume_with_the_Fermi_level_at_the_conduction_band_Å3": {"r²SCAN": 45.7, "HSE06": 47.6, "PBEsol": 42.2, "DD-r²SCAN": 46.1}}, "saddle": {"charge": 1, "net_spin_μB": 0, "structure_in_r²SCAN": {"point_group_within_0.04_Å": "m", "in_words": "One As lies between the sites, with 1 Te at 2.52 Å and 1 Cd at 2.70 Å. One Te has 1 As at 2.52 Å and 3 Cd at 2.92 to 3.04 Å, and lies 1.07 Å from a site of Te, which in the perfect crystal has 4 neighbours at a mean 2.84 Å. The host's other largest moves are Cd by 0.46 Å, Cd by 0.40 Å, Cd by 0.32 Å and Cd by 0.32 Å.", "nearest_atoms_Å": ["Te -0.89 0.89 -0.10", "As 0.89 -0.89 0.10", "Cd 1.70 -1.70 -2.35", "Cd -2.08 2.08 -2.48", "Cd -2.05 -1.54 1.32", "Cd 1.54 2.05 1.32"]}, "Bader_charges_and_volumes_in_r²SCAN": "As -0.16 e and 29.8 Å³; Te -0.30 e and 41.4 Å³", "elastic_dipole_eV": {"r²SCAN": [8.3, 8.3, 8.1, 0.5, -0.5, -2.0], "HSE06": [8.3, 8.3, 7.8, 0.7, -0.7, -1.8], "DD-r²SCAN": [8.8, 8.8, 8.6, 0.8, -0.8, -2.1]}, "relaxation_volume_Å3": {"r²SCAN": 32.6, "HSE06": 32.9, "DD-r²SCAN": 33.3}, "relaxation_volume_with_the_Fermi_level_at_the_conduction_band_Å3": {"r²SCAN": 45.4, "HSE06": 46.6, "DD-r²SCAN": 46.7}}, "hop": {"largest_moves_between_its_ends": "As by (-1.6, -1.6, 0.0) Å", "barrier_eV": {"r²SCAN": 0.54, "HSE06": 0.62, "DD-r²SCAN": 0.57}, "migration_dipole_eV": {"r²SCAN": [0.0, 0.0, -0.2, 0.5, -0.5, -2.0], "HSE06": [-0.1, -0.1, -0.6, 0.7, -0.7, -1.8], "DD-r²SCAN": [0.2, 0.2, 0.0, 0.8, -0.8, -2.1]}, "migration_volume_Å3": {"r²SCAN": -0.3, "HSE06": -1.0, "DD-r²SCAN": 0.7}, "slopes_of_the_barrier": {"meV_per_%_of_biaxial_strain": {"(0 0 1)": {"r²SCAN": -2, "HSE06": -6, "DD-r²SCAN": -4}, "(0 1 0), (1 0 0)": {"r²SCAN": 2, "HSE06": 5, "DD-r²SCAN": 0}}, "meV_per_%_of_strain_under_uniaxial_stress": {"[1 1 0]": {"r²SCAN": 19, "HSE06": 15, "DD-r²SCAN": 19}, "[1 -1 0]": {"r²SCAN": -21, "HSE06": -21, "DD-r²SCAN": -23}, "[1 0 -1], [0 1 1]": {"r²SCAN": -4, "HSE06": -5, "DD-r²SCAN": -8}, "[0 1 -1], [1 0 1]": {"r²SCAN": 6, "HSE06": 10, "DD-r²SCAN": 8}}}, "classical_rates_with_an_assumed_prefactor_of_1e13_per_s": {"at_400_°C": {"log10_of_hops_per_s": {"r²SCAN": 8.9, "HSE06": 8.4, "DD-r²SCAN": 8.7}, "factor_at_1_GPa_of_pressure": {"r²SCAN": 1.0, "HSE06": 1.1, "DD-r²SCAN": 0.93}, "range_of_the_methods_in_decades": 0.6}}}, "agreement_of_the_methods": "Each of the defect's volumes and slopes has 3 to 4 methods. Of the 8 that aren't close to zero, they differ on the sign of 1 (the migration volume), and their range is a median 11% of the largest size.", "series_in_r²SCAN": {"hydrostatic_pressure": {"volume_change_%": [-1.5, 0.0, 1.5], "pressure_GPa": [0.63, 0.0, -0.58], "lowest_form": {"mean_distance_from_As_to_its_1_nearest_Cd_Å": [2.565, 2.566, 2.568]}, "saddle": {"mean_distance_from_As_to_its_1_nearest_Te_Å": [2.531, 2.517, 2.527]}, "barrier_eV": [0.452, 0.543, 0.45]}, "biaxial_strain_on_(0 0 1)_unless_another_is_named": {"strain_%": [-2.0, -1.0, 0.0, 1.0, 2.0], "stress_GPa": [-0.84, -0.41, 0.0, 0.38, 0.74], "volume_change_per_unit_strain": 0.65, "lowest_form": {"plane": ["(1 0 0)", "(1 0 0)", null, "(0 0 1)", "(0 0 1)"], "mean_distance_from_As_to_its_1_nearest_Cd_Å": [2.573, 2.569, 2.566, 2.569, 2.571]}, "saddle": {"plane": ["(0 1 0)", "(0 1 0)", null, "(0 0 1)", "(0 0 1)"], "mean_distance_from_As_to_its_1_nearest_Te_Å": [2.526, 2.529, 2.517, 2.527, 2.526]}, "barrier_eV": [0.631, 0.539, 0.543, 0.495, 0.54]}, "uniaxial_stress_along_[1 1 0]_unless_another_is_named": {"strain_%": [-1.0, 0.0, 1.0], "stress_GPa": [-0.4, 0.0, 0.39], "volume_change_per_unit_strain": 0.33, "lowest_form": {"direction": ["[0 1 1]", null, "[1 1 0]"], "mean_distance_from_As_to_its_1_nearest_Cd_Å": [2.567, 2.566, 2.569]}, "saddle": {"direction": ["[1 1 0]", null, "[1 -1 0]"], "mean_distance_from_As_to_its_1_nearest_Te_Å": [2.529, 2.517, 2.526]}, "barrier_eV": [0.489, 0.543, 0.457]}}, "run_times": ["r²SCAN relaxation and search for lower states of the perfect supercell, in the DFT code (256 atoms): 874 s on 32 vCPUs (Intel Xeon).", "r²SCAN relaxation and search for lower states, in the DFT code (257 atoms): 939 s on 32 vCPUs (AMD EPYC 9755).", "r²SCAN relaxations and searches for lower states under strain of the perfect supercell, in the DFT code, 7 runs (256 atoms): 649 to 2,309 s each on 32 vCPUs (AMD EPYC, AMD EPYC 9755, Intel Xeon 6975P-C).", "r²SCAN relaxations and searches for lower states under strain, in the DFT code (257 atoms): 7,230 s on 32 vCPUs (AMD EPYC 9755).", "r²SCAN saddle search and search for lower states, in the DFT code (257 atoms): 16,987 s on 32 vCPUs (Intel Xeon 6975P-C).", "r²SCAN saddle searches and searches for lower states under strain, in the DFT code (257 atoms): 32,984 s on 32 vCPUs (Intel Xeon 6975P-C).", "HSE06 relaxation and search for lower states of the perfect supercell, in the DFT code (256 atoms): 171 s on one H100.", "HSE06 relaxation and search for lower states, in the DFT code (257 atoms): 218 s on one H100.", "HSE06 saddle search and search for lower states, in the DFT code (257 atoms): 2,205 s on one H100.", "PBEsol relaxation and search for lower states of the perfect supercell, in the DFT code (256 atoms): 576 s on 32 vCPUs (AMD EPYC 9755).", "PBEsol relaxation and search for lower states, in the DFT code (257 atoms): 925 s on 32 vCPUs (AMD EPYC 9755).", "PBEsol saddle search and search for lower states, in the DFT code (257 atoms): 5,389 s on 32 vCPUs (AMD EPYC 9755).", "DD-r²SCAN relaxation and search for lower states of the perfect supercell, in the DFT code (256 atoms): 246 s on one H100.", "DD-r²SCAN relaxation and search for lower states, in the DFT code (257 atoms): 313 s on one H100.", "DD-r²SCAN saddle search and search for lower states, in the DFT code (257 atoms): 4,718 s on one H100."]}